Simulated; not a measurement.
{"material": "Si₀.₆₂₅Ge₀.₃₇₅/Si₀.₉₃₇₅Sn₀.₀₆₂₅ on Ge(001)", "family": "junctions of silicon, germanium and tin", "design": {"substrate": "Ge", "face": "001", "first": "Si0.625Ge0.375", "second": "Si0.9375Sn0.0625"}, "junction": "Si₀.₆₂₅Ge₀.₃₇₅/Si₀.₉₃₇₅Sn₀.₀₆₂₅ on Ge(001)", "substrate": "Ge", "face": "001", "method": "VASP. Each layer is strained to the substrate's lattice and relaxed in r²SCAN+rVV10. Its band edges are HSE06's, plus the shift that spin–orbit coupling gives the valence edge in r²SCAN. A superlattice of the two, relaxed in r²SCAN, lines them up. An alloy's conduction edge is the centre of its lowest unfolded valley. Its valence edge comes from the centre of its cell's three top levels, split again by the standard three-band formula, with its parents' calculated splitting under this strain and the cell's own strength of spin–orbit coupling.", "check_against_measurements": {"summary": "Against 19 measured junctions on (001), the barrier for holes missed by 0.10 eV on average, which passed narrowly. Most were measured by only one laboratory each, 17 have pure silicon as one side, and only three differ in tin, by up to 10%. The four barriers for electrons all join silicon to alloys with at most 35% germanium, so those in germanium-rich or tin alloys are unchecked, as are junctions of germanium with its tin alloys, the (110) face and the gaps.", "properties": {"barrier for holes": {"bar": "met", "least_change_taken_as_resolved": "0.2 eV"}, "barrier for electrons": {"bar": "missed, with only four measured junctions against the six needed, though those were 0.05 eV off on average", "least_change_taken_as_resolved": "0.2 eV"}}}, "limits": "The atoms are at rest and the interfaces abrupt. Each layer is taken as coherent and uniform, whether or not it could be grown so. This method's gaps are mostly too small, by up to about 0.3 eV in cubic III–V compounds, 0.5 in cubic II–VI ones and 0.9 in ZnO, so it can close a narrow gap that is really open. Against the centre of the top levels in cells of 256 atoms, in r²SCAN without spin–orbit coupling, an alloy's valence edge was mostly within 0.04 eV, but up to 0.12 too low in alloys of very unlike anions, whose highest, partly localised level lay up to 0.18 above it. The small cell also mixes the valleys, so the conduction edge can lie 0.3 eV above the cell's lowest level, and is then uncertain by about 0.1.", "definition": "A barrier is the step in energy that a carrier meets in passing from the first layer into the second, as the mean of the superlattice's two interfaces. For electrons it is the second layer's conduction edge less the first's, and for holes the first layer's valence edge less the second's.", "barriers_eV": {"HSE06": {"electrons": -0.173, "holes": 0.111}, "HSE06 with spin–orbit coupling": {"electrons": -0.173, "holes": 0.116}}, "alignment_as_calculated": "of type II, with electrons in the second layer and holes in the first, whose edges lie 0.43 eV apart, though its smaller barrier is near enough to zero for the method's error to change the type", "first_layer": {"material": "Si0.625Ge0.375", "cell": "one special quasirandom structure of 32 atoms", "unstrained_a_by_Vegards_law_A": 5.514, "mean_strain_in_plane_percent": 2.47, "strain_along_growth_axis_percent": -2.09, "mean_tensile_stress_in_plane_GPa": 4.1, "mean_bond_lengths_A": {"Ge–Ge": 2.461, "Si–Ge": 2.419, "Si–Si": 2.384}, "band_gap_eV": {"HSE06": 0.614, "HSE06 with spin–orbit coupling": 0.602}, "HSE06_valleys_above_conduction_edge_eV": {"Δ": [0.44, 0.43, 0.0], "X": [0.53, 0.51, 0.18], "L": [0.66, 0.67, 0.66, 0.66], "Γ": [1.73]}, "splitting_of_top_two_valence_bands_from_its_parents_under_this_strain_eV": 0.281, "small_cells_own_highest_level_above_the_valence_edge_eV": -0.002, "structure_before_relaxing": {"cell_A": [[7.99, 0.0, 0.0], [0.0, 7.99, 0.0], [0.0, 0.0, 10.778]], "symbols": ["Si", "Si", "Si", "Si", "Si", "Si", "Si", "Ge", "Si", "Si", "Si", "Si", "Si", "Si", "Ge", "Ge", "Ge", "Si", "Si", "Si", "Ge", "Si", "Ge", "Ge", "Ge", "Ge", "Ge", "Si", "Ge", "Ge", "Si", "Si"], "positions_A": [[0.0, 0.0, 0.674], [1.998, 0.0, 2.021], [1.998, 1.998, 3.368], [0.0, 1.998, 4.716], [0.0, 0.0, 6.063], [1.998, 0.0, 7.41], [1.998, 1.998, 8.757], [0.0, 1.998, 10.105], [0.0, 3.995, 0.674], [1.998, 3.995, 2.021], [1.998, 5.993, 3.368], [0.0, 5.993, 4.716], [0.0, 3.995, 6.063], [1.998, 3.995, 7.41], [1.998, 5.993, 8.757], [0.0, 5.993, 10.105], [3.995, 0.0, 0.674], [5.993, 0.0, 2.021], [5.993, 1.998, 3.368], [3.995, 1.998, 4.716], [3.995, 0.0, 6.063], [5.993, 0.0, 7.41], [5.993, 1.998, 8.757], [3.995, 1.998, 10.105], [3.995, 3.995, 0.674], [5.993, 3.995, 2.021], [5.993, 5.993, 3.368], [3.995, 5.993, 4.716], [3.995, 3.995, 6.063], [5.993, 3.995, 7.41], [5.993, 5.993, 8.757], [3.995, 5.993, 10.105]]}, "structure_after_relaxing": {"cell_A": [[7.99, 0.0, 0.0], [0.0, 7.99, 0.0], [0.0, 0.0, 10.797]], "symbols": ["Si", "Si", "Si", "Si", "Si", "Si", "Si", "Ge", "Si", "Si", "Si", "Si", "Si", "Si", "Ge", "Ge", "Ge", "Si", "Si", "Si", "Ge", "Si", "Ge", "Ge", "Ge", "Ge", "Ge", "Si", "Ge", "Ge", "Si", "Si"], "positions_A": [[0.008, 0.004, 0.729], [1.972, -0.007, 2.062], [1.987, 1.993, 3.374], [0.004, 1.99, 4.73], [0.008, -0.002, 6.07], [1.971, 0.024, 7.406], [1.982, 1.993, 8.725], [0.039, 1.991, 10.151], [0.029, 3.993, 0.702], [1.972, 4.003, 2.059], [1.983, 5.997, 3.38], [0.038, 5.998, 4.751], [0.028, 3.995, 6.043], [1.971, 3.97, 7.405], [2.008, 5.997, 8.746], [-0.019, 6.001, 10.157], [3.988, -0.022, 0.706], [6.019, 0.025, 2.043], [6.003, 1.972, 3.4], [3.991, 1.988, 4.676], [3.986, 0.003, 6.061], [6.018, -0.029, 7.402], [6.009, 1.972, 8.751], [3.959, 1.99, 10.093], [3.966, 4.019, 0.676], [6.019, 3.968, 2.04], [6.008, 6.018, 3.408], [3.959, 6.0, 4.698], [3.964, 3.99, 6.032], [6.018, 4.026, 7.401], [5.982, 6.019, 8.773], [4.012, 6.002, 10.101]]}}, "second_layer": {"material": "Si0.9375Sn0.0625", "cell": "one special quasirandom structure of 32 atoms", "unstrained_a_by_Vegards_law_A": 5.5, "mean_strain_in_plane_percent": 2.73, "strain_along_growth_axis_percent": -2.15, "mean_tensile_stress_in_plane_GPa": 4.4, "mean_bond_lengths_A": {"Si–Si": 2.39, "Si–Sn": 2.551}, "band_gap_eV": {"HSE06": 0.551, "HSE06 with spin–orbit coupling": 0.545}, "HSE06_valleys_above_conduction_edge_eV": {"Δ": [0.47, 0.47, 0.0], "X": [0.58, 0.55, 0.16], "L": [0.98, 0.99, 0.99, 0.98], "Γ": [2.16]}, "splitting_of_top_two_valence_bands_from_its_parents_under_this_strain_eV": 0.314, "small_cells_own_highest_level_above_the_valence_edge_eV": -0.033, "structure_before_relaxing": {"cell_A": [[7.99, 0.0, 0.0], [0.0, 7.99, 0.0], [0.0, 0.0, 10.725]], "symbols": ["Si", "Si", "Si", "Si", "Si", "Si", "Si", "Si", "Si", "Si", "Si", "Si", "Si", "Si", "Si", "Si", "Si", "Si", "Si", "Si", "Si", "Sn", "Si", "Si", "Si", "Si", "Si", "Si", "Si", "Si", "Si", "Sn"], "positions_A": [[0.0, 0.0, 0.67], [1.998, 0.0, 2.011], [1.998, 1.998, 3.352], [0.0, 1.998, 4.692], [0.0, 0.0, 6.033], [1.998, 0.0, 7.374], [1.998, 1.998, 8.714], [0.0, 1.998, 10.055], [0.0, 3.995, 0.67], [1.998, 3.995, 2.011], [1.998, 5.993, 3.352], [0.0, 5.993, 4.692], [0.0, 3.995, 6.033], [1.998, 3.995, 7.374], [1.998, 5.993, 8.714], [0.0, 5.993, 10.055], [3.995, 0.0, 0.67], [5.993, 0.0, 2.011], [5.993, 1.998, 3.352], [3.995, 1.998, 4.692], [3.995, 0.0, 6.033], [5.993, 0.0, 7.374], [5.993, 1.998, 8.714], [3.995, 1.998, 10.055], [3.995, 3.995, 0.67], [5.993, 3.995, 2.011], [5.993, 5.993, 3.352], [3.995, 5.993, 4.692], [3.995, 3.995, 6.033], [5.993, 3.995, 7.374], [5.993, 5.993, 8.714], [3.995, 5.993, 10.055]]}, "structure_after_relaxing": {"cell_A": [[7.99, 0.0, 0.0], [0.0, 7.99, 0.0], [0.0, 0.0, 10.763]], "symbols": ["Si", "Si", "Si", "Si", "Si", "Si", "Si", "Si", "Si", "Si", "Si", "Si", "Si", "Si", "Si", "Si", "Si", "Si", "Si", "Si", "Si", "Sn", "Si", "Si", "Si", "Si", "Si", "Si", "Si", "Si", "Si", "Sn"], "positions_A": [[-0.0, 0.004, 0.672], [1.984, 0.022, 2.04], [1.979, 2.017, 3.363], [0.019, 2.011, 4.679], [0.112, 0.015, 5.93], [1.972, 0.018, 7.366], [1.991, 2.004, 8.745], [0.014, 2.019, 10.119], [0.023, 3.991, 0.702], [1.984, 3.976, 2.047], [1.999, 5.975, 3.335], [0.019, 5.975, 4.676], [0.004, 3.972, 6.024], [1.976, 3.981, 7.37], [1.881, 5.992, 8.646], [0.024, 5.971, 10.115], [3.997, 0.119, 0.763], [6.008, 0.021, 2.045], [6.011, 1.996, 3.392], [3.974, 2.011, 4.686], [3.877, -0.002, 5.964], [6.008, 0.017, 7.377], [5.993, 2.114, 8.844], [3.977, 2.023, 10.124], [3.98, 3.883, 0.796], [6.01, 3.976, 2.051], [5.99, 5.995, 3.363], [3.974, 5.977, 4.682], [3.991, 3.995, 6.055], [6.015, 3.971, 7.375], [6.118, 5.868, 8.745], [3.978, 5.977, 10.113]]}}, "superlattice_before_relaxing": {"cell_A": [[7.99, 0.0, 0.0], [0.0, 7.99, 0.0], [0.0, 0.0, 32.34]], "symbols": ["Si", "Si", "Si", "Si", "Si", "Si", "Si", "Ge", "Si", "Si", "Si", "Si", "Si", "Si", "Ge", "Ge", "Ge", "Si", "Si", "Si", "Ge", "Si", "Ge", "Ge", "Ge", "Ge", "Ge", "Si", "Ge", "Ge", "Si", "Si", "Si", "Si", "Si", "Si", "Si", "Si", "Si", "Si", "Ge", "Si", "Si", "Si", "Ge", "Ge", "Ge", "Si", "Si", "Si", "Si", "Si", "Si", "Si", "Si", "Si", "Si", "Si", "Si", "Si", "Si", "Si", "Si", "Si", "Si", "Si", "Si", "Si", "Si", "Sn", "Si", "Si", "Si", "Si", "Si", "Si", "Si", "Si", "Si", "Sn", "Si", "Si", "Si", "Si", "Si", "Si", "Si", "Si", "Si", "Si", "Si", "Si", "Si", "Si", "Si", "Si"], "positions_A": [[0.008, 0.004, 0.729], [1.972, 7.983, 2.062], [1.987, 1.993, 3.374], [0.004, 1.99, 4.73], [0.008, 7.988, 6.07], [1.971, 0.024, 7.406], [1.982, 1.993, 8.725], [0.039, 1.991, 10.151], [0.029, 3.993, 0.702], [1.972, 4.003, 2.059], [1.983, 5.997, 3.38], [0.038, 5.998, 4.751], [0.028, 3.995, 6.043], [1.971, 3.97, 7.405], [2.008, 5.997, 8.746], [7.971, 6.001, 10.157], [3.988, 7.968, 0.706], [6.019, 0.025, 2.043], [6.003, 1.972, 3.4], [3.991, 1.988, 4.676], [3.986, 0.003, 6.061], [6.018, 7.962, 7.402], [6.009, 1.972, 8.751], [3.959, 1.99, 10.093], [3.966, 4.019, 0.676], [6.019, 3.968, 2.04], [6.008, 6.018, 3.408], [3.959, 6.0, 4.698], [3.964, 3.99, 6.032], [6.018, 4.026, 7.401], [5.982, 6.019, 8.773], [4.012, 6.002, 10.101], [0.008, 0.004, 11.526], [1.972, 7.983, 12.859], [1.987, 1.993, 14.171], [0.004, 1.99, 15.527], [0.029, 3.993, 11.499], [1.972, 4.003, 12.856], [1.983, 5.997, 14.177], [0.038, 5.998, 15.548], [3.988, 7.968, 11.503], [6.019, 0.025, 12.84], [6.003, 1.972, 14.197], [3.991, 1.988, 15.473], [3.966, 4.019, 11.473], [6.019, 3.968, 12.837], [6.008, 6.018, 14.205], [3.959, 6.0, 15.495], [7.99, 0.004, 16.868], [1.984, 0.022, 18.236], [1.979, 2.017, 19.559], [0.019, 2.011, 20.875], [0.112, 0.015, 22.126], [1.972, 0.018, 23.561], [1.991, 2.004, 24.94], [0.014, 2.019, 26.315], [0.023, 3.991, 16.898], [1.984, 3.976, 18.243], [1.999, 5.975, 19.531], [0.019, 5.975, 20.871], [0.004, 3.972, 22.22], [1.976, 3.981, 23.566], [1.881, 5.992, 24.841], [0.024, 5.971, 26.31], [3.997, 0.119, 16.959], [6.008, 0.021, 18.24], [6.011, 1.996, 19.587], [3.974, 2.011, 20.882], [3.877, 7.988, 22.159], [6.008, 0.017, 23.572], [5.993, 2.114, 25.039], [3.977, 2.023, 26.32], [3.98, 3.883, 16.992], [6.01, 3.976, 18.247], [5.99, 5.995, 19.559], [3.974, 5.977, 20.878], [3.991, 3.995, 22.25], [6.015, 3.971, 23.571], [6.118, 5.868, 24.94], [3.978, 5.977, 26.309], [7.99, 0.004, 27.631], [1.984, 0.022, 28.999], [1.979, 2.017, 30.322], [0.019, 2.011, 31.638], [0.023, 3.991, 27.661], [1.984, 3.976, 29.006], [1.999, 5.975, 30.294], [0.019, 5.975, 31.634], [3.997, 0.119, 27.722], [6.008, 0.021, 29.003], [6.011, 1.996, 30.35], [3.974, 2.011, 31.645], [3.98, 3.883, 27.755], [6.01, 3.976, 29.01], [5.99, 5.995, 30.322], [3.974, 5.977, 31.641]]}, "superlattice_after_relaxing": {"cell_A": [[7.99, 0.0, 0.0], [0.0, 7.99, 0.0], [0.0, 0.0, 32.34]], "symbols": ["Si", "Si", "Si", "Si", "Si", "Si", "Si", "Ge", "Si", "Si", "Si", "Si", "Si", "Si", "Ge", "Ge", "Ge", "Si", "Si", "Si", "Ge", "Si", "Ge", "Ge", "Ge", "Ge", "Ge", "Si", "Ge", "Ge", "Si", "Si", "Si", "Si", "Si", "Si", "Si", "Si", "Si", "Si", "Ge", "Si", "Si", "Si", "Ge", "Ge", "Ge", "Si", "Si", "Si", "Si", "Si", "Si", "Si", "Si", "Si", "Si", "Si", "Si", "Si", "Si", "Si", "Si", "Si", "Si", "Si", "Si", "Si", "Si", "Sn", "Si", "Si", "Si", "Si", "Si", "Si", "Si", "Si", "Si", "Sn", "Si", "Si", "Si", "Si", "Si", "Si", "Si", "Si", "Si", "Si", "Si", "Si", "Si", "Si", "Si", "Si"], "positions_A": [[-0.0, -0.005, 0.686], [1.971, 7.989, 2.028], [1.981, 1.992, 3.357], [0.004, 1.99, 4.723], [0.009, 7.987, 6.066], [1.97, 0.025, 7.409], [1.98, 1.993, 8.735], [0.042, 1.991, 10.176], [0.031, 4.002, 0.656], [1.97, 3.997, 2.033], [1.987, 5.999, 3.353], [0.042, 5.999, 4.737], [0.031, 3.996, 6.039], [1.97, 3.969, 7.408], [2.008, 5.997, 8.757], [7.972, 6.001, 10.182], [3.999, 7.995, 0.675], [6.023, 0.02, 2.027], [6.01, 1.974, 3.379], [3.993, 1.989, 4.659], [3.986, 0.004, 6.056], [6.019, 7.96, 7.406], [6.011, 1.97, 8.764], [3.956, 1.99, 10.109], [3.965, 3.993, 0.644], [6.023, 3.974, 2.014], [6.005, 6.017, 3.396], [3.956, 5.999, 4.688], [3.963, 3.988, 6.028], [6.02, 4.027, 7.405], [5.983, 6.02, 8.787], [4.012, 6.002, 10.117], [0.012, 0.004, 11.561], [1.976, 7.981, 12.906], [1.994, 1.997, 14.218], [0.0, 1.989, 15.558], [0.03, 3.993, 11.533], [1.976, 4.005, 12.896], [1.988, 5.993, 14.236], [0.022, 5.999, 15.59], [3.983, 7.967, 11.527], [6.014, 0.028, 12.866], [5.994, 1.965, 14.237], [3.993, 1.989, 15.549], [3.965, 4.02, 11.498], [6.015, 3.966, 12.873], [6.003, 6.025, 14.235], [3.972, 6.0, 15.564], [7.998, 0.004, 16.909], [2.004, 0.001, 18.231], [2.01, 2.028, 19.507], [0.02, 2.017, 20.812], [0.113, 0.027, 22.095], [1.968, 0.023, 23.546], [1.991, 2.005, 24.936], [0.019, 2.023, 26.313], [-0.008, 3.989, 16.881], [2.004, 3.992, 18.168], [1.999, 5.959, 19.517], [0.02, 5.969, 20.861], [0.003, 3.962, 22.198], [1.974, 3.976, 23.555], [1.88, 5.993, 24.829], [0.028, 5.968, 26.305], [3.986, -0.001, 16.891], [5.985, -0.003, 18.22], [5.978, 1.998, 19.541], [3.972, 2.017, 20.872], [3.874, 7.989, 22.146], [6.011, 0.021, 23.561], [5.992, 2.118, 25.041], [3.973, 2.029, 26.327], [4.002, 3.994, 16.863], [5.984, 3.997, 18.215], [5.988, 5.991, 19.557], [3.971, 5.971, 20.872], [3.991, 3.993, 22.246], [6.017, 3.967, 23.563], [6.119, 5.865, 24.935], [3.975, 5.974, 26.312], [7.991, 0.005, 27.619], [1.975, 0.024, 28.992], [1.963, 1.981, 30.361], [0.007, 1.989, 31.714], [0.034, 3.993, 27.67], [1.975, 3.975, 29.061], [1.992, 6.012, 30.325], [0.002, 6.003, 31.669], [3.999, 0.122, 27.726], [6.019, 0.025, 29.002], [6.031, 1.998, 30.358], [3.993, 1.989, 31.625], [3.969, 3.883, 27.781], [6.02, 3.975, 29.012], [6.002, 5.997, 30.316], [3.996, 6.004, 31.628]]}, "run_times": ["r²SCAN+rVV10 relaxation of a strained layer in VASP, 2 runs (32 atoms): 774 to 1,120 s each on 16 vCPUs (AMD EPYC, Intel Xeon).", "r²SCAN and HSE06 levels of a strained layer in VASP, 2 runs (32 atoms): 423 to 1,381 s each on 16 vCPUs (AMD EPYC).", "r²SCAN levels of a strained layer, without and with spin–orbit coupling, in VASP, 2 runs (32 atoms): 227 to 457 s each on 16 vCPUs (AMD EPYC, Intel Xeon).", "r²SCAN relaxation of the superlattice in VASP (96 atoms): 636 s on 60 vCPUs (AMD EPYC)."]}